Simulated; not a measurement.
{"formula": "CaBi4S7", "space_group": "Cm", "property": "Seebeck coefficient against doping and temperature", "of": {"carriers": "electrons"}, "method": {"name": "Boltzmann equation at a constant relaxation time, on r²SCAN's bands with spin–orbit coupling and without rVV10", "program": "The DFT code and BoltzTraP2 26.3.1", "known_error": "In our tests on 18 doped crystals with gaps under 1 eV in r²SCAN, it missed 76 measured coefficients by 24 μV/K in the median, and nine in ten by under 100. Our checks add no k-points between the lines that a note describes, so a value can occasionally be off by several times what they show, above all where many bands cross near an edge, as in a supercell."}, "notes": ["Each mass is that of one parabolic band with as many electrons and the same conductivity or Seebeck coefficient. Those are of the electrons alone, and count the undoped crystal's own among them.", "While one sign of carrier conducts, the coefficient depends on how the relaxation time changes with energy, and not on its length. The second set of values has scattering in proportion to the density of states, which in doped crystals missed measurements by more, nearly always falling short, and sometimes had the wrong sign.", "The highest power factor is sought among the dopings of 10¹⁷ to 10²¹ per cm³ that give the coefficient the carriers' own sign, and leave the Fermi level within 0.5 eV of the gap.", "Doping only moves the Fermi level in the static crystal's bands, which is crude at 10²¹ per cm³. Phonon drag and polarons are left out, and whether the crystal can be so doped or so heated isn't calculated.", "The remaining notes are on the crystal's structure and ground state.", "Without spin–orbit coupling, the gap in r²SCAN+rVV10 of a compound of Pb, Bi or Po can be far wider than the real one, as it is in PbTe and Bi₂Te₃.", "With spin–orbit coupling a gap in r²SCAN+rVV10 is usually too narrow, so it needn't be nearer the real one than the gap without."], "caution": "Some of these results are doubtful; see the notes after them.", "values": {"net_doping_per_cm3": [1e+18, 1e+19, 1e+20, 1e+21], "seebeck_coefficient_microvolt_per_K": {"300 K": [-398, -209, -58, null], "600 K": [-481, -286, -106, null], "900 K": [-375, -329, -147, -53]}, "seebeck_coefficient_with_scattering_by_density_of_states_microvolt_per_K": {"300 K": [-349, -166, -35, null], "600 K": [-435, -241, -67, null], "900 K": [-405, -282, -96, 44]}, "seebeck_coefficient_by_axis_microvolt_per_K": {"best conducting": {"300 K": [-409, -219, -62, null], "600 K": [-491, -295, -112, null], "900 K": [-424, -337, -152, -44]}, "second": {"300 K": [-389, -198, -53, null], "600 K": [-469, -274, -96, null], "900 K": [-348, -315, -133, -48]}, "third": {"300 K": [-334, -143, -12, null], "600 K": [-411, -227, -113, null], "900 K": [180, -315, -244, -143]}}, "conductivity_over_relaxation_time_1e18_per_ohm_m_s": {"300 K": [0.076, 0.74, 6.5, null], "600 K": [0.068, 0.67, 5.9, null], "900 K": [0.1, 0.59, 5.2, 22]}, "conductivity_over_relaxation_time_by_axis_1e18_per_ohm_m_s": {"best conducting": {"300 K": [0.12, 1.2, 12, null], "600 K": [0.12, 1.2, 11, null], "900 K": [0.18, 1.1, 10, 43]}, "second": {"300 K": [0.096, 0.92, 7.0, null], "600 K": [0.079, 0.77, 6.2, null], "900 K": [0.11, 0.64, 5.3, 17]}, "third": {"300 K": [0.0076, 0.062, 0.18, null], "600 K": [0.0041, 0.037, 0.19, null], "900 K": [0.011, 0.03, 0.23, 5.1]}}, "undoped_seebeck_coefficient_microvolt_per_K": {"600 K": -304, "900 K": -259}, "undoped_seebeck_coefficient_with_scattering_by_density_of_states_microvolt_per_K": {"600 K": -464, "900 K": -389}, "undoped_seebeck_coefficient_by_axis_microvolt_per_K": {"best conducting": {"600 K": -462, "900 K": -356}, "second": {"600 K": -265, "900 K": -217}, "third": {"600 K": 572, "900 K": 400}}, "undoped_conductivity_over_relaxation_time_1e18_per_ohm_m_s": {"600 K": 0.0034, "900 K": 0.072}, "undoped_conductivity_over_relaxation_time_by_axis_1e18_per_ohm_m_s": {"best conducting": {"600 K": 0.0054, "900 K": 0.12}, "second": {"600 K": 0.0041, "900 K": 0.081}, "third": {"600 K": 0.00079, "900 K": 0.013}}, "undoped_carriers_of_each_sign_per_cm3": {"600 K": 3.6e+16, "900 K": 9.4e+17}, "fermi_level_above_the_conduction_band_bottom_eV": {"300 K": [-0.05, 0.01, 0.15, null], "600 K": [-0.17, -0.04, 0.13, null], "900 K": [-0.27, -0.12, 0.1, 0.48]}, "conductivity_mass_in_electron_masses": {"300 K": [0.37, 0.38, 0.43, null], "600 K": [0.41, 0.42, 0.48, null], "900 K": [0.47, 0.48, 0.55, 1.3]}, "seebeck_mass_in_electron_masses": {"300 K": [0.48, 0.48, 0.42, null], "600 K": [0.46, 0.45, 0.42, null], "900 K": [0.44, 0.44, 0.43, 0.59]}, "highest_power_factor_over_relaxation_time_1e10_W_per_m_K2_s": {"300 K": 3.6, "600 K": 7.8, "900 K": 11}, "doping_at_that_power_factor_per_cm3": {"300 K": 3e+19, "600 K": 4e+19, "900 K": 7e+19}, "seebeck_coefficient_at_that_power_factor_microvolt_per_K": {"300 K": -141, "600 K": -165, "900 K": -170}, "gap_of_these_bands_eV": 0.72}, "structure": {"cell": {"a": 13.419, "b": 3.987, "c": 11.855, "beta": 104.1}, "sites": [["Ca", "2a", 0, 0, 0], ["Bi", "2a", 0.1259, 0, 0.4453], ["Bi", "2a", 0.2505, 0, 0.8616], ["Bi", "2a", 0.425, 0, 0.5844], ["Bi", "2a", 0.767, 0, 0.1867], ["S", "2a", 0.0703, 0, 0.656], ["S", "2a", 0.1399, 0, 0.2152], ["S", "2a", 0.3804, 0, 0.072], ["S", "2a", 0.4801, 0, 0.3836], ["S", "2a", 0.6421, 0, 0.9705], ["S", "2a", 0.7868, 0, 0.4591], ["S", "2a", 0.8569, 0, 0.7868]], "relaxed_in": "r²SCAN+rVV10", "starting_structure": "a calculated one from the Alexandria database"}, "ground_state": {"method": "r²SCAN+rVV10", "program": "dft", "energy_above_hull_meV_per_atom": 24, "magnetic_order": "none"}, "notes_on_the_results": {"notes": ["The undoped crystal's own electrons and holes change the coefficient by 10 μV/K or more up to 10¹⁸ per cm³ at 900 K, and the second set's often at heavier doping and lower temperature too. Those values hang on the gap, and on giving electrons and holes the same relaxation time. r²SCAN usually makes a gap too narrow. HSE06 gives these bands a gap of 1.00 eV.", "The bands have a gap of 0.72 eV, against a gap of 1.40 eV without spin–orbit coupling.", "Within 0.3 eV of their bottom, the conduction bands have minima at a point near k = (0.96, 0, −0.31) (2 valleys, in one spin–orbit branch). Here k is in the reciprocal axes of the conventional cell. Valleys with a barrier of under 15 meV between them count as one. Where the coupling parts the spins, a valley that is named for a point may lie beside it. Where two bands cross, the interpolation can make the crossing look like a valley.", "The sums count the calculated bands' states within 1.2 eV of the band edges, with BoltzTraP2's limit on the Fermi function's argument (fd._FD_XMAX) set to 60. For the second set, our script finds the mean squared velocity at each energy in bins of 0.005 meV, on up to eight randomly shifted k-meshes.", "BoltzTraP2 interpolated the bands from 1,040 k-points that symmetry leaves distinct, and misses further points near the edges by about 1 meV. The crystal's lattice planes lie up to 11.5 Å apart, so each k-point near a band edge was put on a line of 16 across the zone, at right angles to those planes. As a check, the sums were repeated with lines of half as many, and with a Fourier series that is smoother from one line to the next, each time with other random shifts. That changes the given tables of Seebeck coefficients and conductivities by 3% or less, with a coefficient's size taken as at least 86 μV/K and at most 500.", "The undoped values hang on the gap, and the coefficient above all on the assumption that electrons and holes have the same relaxation time. At 600 K they hold only for a perfect crystal, since a real one's defects can outnumber so few carriers. At 300 K so few carriers cross the gap that they aren't given.", "A null Seebeck coefficient at one doping is where the Fermi level would lie over 0.5 eV beyond the gap, which wasn't calculated.", "The values without an axis are for grains of all orientations side by side. In so low a symmetry the axes are the conductivity's principal ones, which are found anew at each doping and temperature. It can conduct under 5% as well along the third as it does at best, so the coefficient there is of little use, and a few carriers of the other sign can set it."]}, "run_times": {"this_property": ["r²SCAN single point, 2 runs (12 atoms): 11 s (36 k-points) and 22 s (150 k-points) on 4 vCPUs (AMD EPYC).", "r²SCAN single point with band energies (12 atoms, 36 k-points, bands at 79 k-points): 13 s on 16 vCPUs (AMD EPYC).", "r²SCAN single point with band energies, 2 runs (12 atoms, 36 k-points): 17 s (bands at 21 k-points) and 18 s (bands at 10 k-points) on 4 vCPUs (AMD EPYC).", "r²SCAN+SOC single point with band energies, 4 runs (12 atoms, 36 k-points): from 25 s (bands at 84 k-points) to 42 s (bands at 49 k-points) on 16 vCPUs, summing to 2.4 min.", "r²SCAN+SOC single point with band energies, 3 runs (12 atoms, 36 k-points): from 2.3 min to 12 min (both of those: bands at 249 k-points) on 16 vCPUs (Intel Xeon), summing to 22 min.", "BoltzTraP2, band interpolation and Boltzmann transport, 3 runs (12 atoms, 16 bands): from 40 s (564 irreducible k-points) to 61 s (1,040 irreducible k-points) on 4 vCPUs (AMD EPYC), summing to 2.5 min.", "BoltzTraP2, band interpolation and search for valleys (12 atoms, 16 bands, 298 irreducible k-points): 9 s on 4 vCPUs (AMD EPYC).", "Together these used 6.9 vCPU-hours."]}}